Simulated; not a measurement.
{"formula": "Na5Os3O12", "space_group": "P31m", "property": "Mössbauer parameters", "of": {"nucleus": "189Os"}, "method": {"name": "r²SCAN", "program": "dft", "known_error": "These runs use the DFT code's usual PAW data, as the ground state did."}, "notes": ["The parameters are for atoms at rest. Velocities are for the γ ray of 36.2 keV. The coupling is eQVzz, for the ground level's tabulated quadrupole moment Q of +860 mb (Stone, IAEA, INDC(NDS)-0833, 2021).", "The hyperfine field rests on the calculated magnetic order, leaves out its orbital and dipolar parts, which can be as large, and isn't given as a value. It has hardly been tested at this nucleus, and may be several times off.", "The isomer shift is against a source of ¹⁸⁹Ir, from the density at the nucleus by a straight line that is fitted to the measured shifts of 5 sites. So few sites, none of them in an alloy, make the known error itself unsure, and three of them are complex ions, which we calculated in salts of our own choice. We haven't compared this nucleus's calculated couplings with measured ones.", "Spin–orbit coupling is left out, which can move the gradients at and beside Os. In our tests it moved some heavy elements' by next to nothing, and Bi's in Bi₂Se₃ by over half.", "The gradients are those of the magnetic state, whose order, uneven filling of the orbitals or slight distortion can give a site a gradient or an asymmetry that the structure's symmetry forbids.", "The remaining notes are on the crystal's structure and ground state.", "Without a U, r²SCAN can turn an insulating oxide or halide with moments into a metal.", "r²SCAN can give a metal moments that are too large, or that the real one lacks, and can choose the wrong order."], "caution": "The crystal's structure or ground state is in some doubt; see the notes after the results.", "structure": {"cell": {"a": 9.439, "c": 3.187}, "sites": [["Na", "2b", "1/3", "2/3", 0], ["Na", "3c", 0.285, 0, 0.0043], ["Os", "3c", 0.6631, 0, 0.5763], ["O", "3c", 0.5331, 0, 0.0268], ["O", "3c", 0.7934, 0, 0.0275], ["O", "6d", 0.2142, 0.7749, 0.485]], "relaxed_in": "r²SCAN", "starting_structure": "a guess, made by putting other elements into another crystal's structure, and relaxing or resizing it with learned potentials"}, "values": {"sites": {"Os": {"isomer_shift_mm_per_s": -1.62, "quadrupole_coupling_mm_per_s": 15.32, "Vzz_1e21_V_per_m2": 21.5, "asymmetry": 0.33, "Vzz_axis": "at right angles to c", "contact_hyperfine_field_T": null}}}, "ground_state": {"method": "r²SCAN", "program": "dft", "energy_above_hull_meV_per_atom": 16, "magnetic_order": "ferromagnetic", "kind_of_order_is_decided_in_this_method": false}, "notes_on_the_results": {"notes": ["At Os the calculation gives a contact hyperfine field of +17.6 T, counted as positive along the crystal's net spin moment.", "By Löwdin's projections in the DFT code, Os's d orbitals hold 5.63 electrons, and dxy + dx²−y² − (dxz + dyz)/2 − dz² is −0.46, with z along the axis of Vzz. These counts move charge from anions to cations, so they compare only between sites with like neighbours, and to about 0.03 electron. A positive imbalance makes Vzz more positive, but uneven p orbitals, which aren't counted, often outweigh it.", "The remaining notes are on the crystal's structure and ground state.", "The magnetic order is undecided, since a rougher run with opposed spins, which are slight within the atomic spheres, ended near or below parallel spins and wasn't followed up."]}, "run_times": {"this_property": ["r²SCAN single point with electric field gradients (20 atoms, 980 k-points, spin-polarised): 60 s on 16 vCPUs (Intel Xeon).", "r²SCAN single point with electric field gradients on a coarser k-mesh as a check (20 atoms, 432 k-points, spin-polarised): 13 min on 4 vCPUs (Intel Xeon).", "r²SCAN single point (20 atoms, 432 k-points, spin-polarised): 2.9 min on 16 vCPUs (Intel Xeon).", "Together these used 1.9 vCPU-hours."]}}